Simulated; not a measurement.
{"formula": "Zr3Nb2Ge3", "space_group": "P6_3/mcm", "property": "Bader charges", "method": {"name": "r²SCAN, with Bader's analysis of the density", "program": "our DFT code", "known_error": "In our tests on over 100 crystals, our DFT code's and VASP's mean charges of an element differed by 0.01 e in the median, and by about 0.3 e at most, in perchlorates, where our DFT code's match a calculation with all the electrons."}, "notes": ["A Bader charge is not an oxidation state: in a salt it's usually smaller, and in an alloy it also counts how the atoms share the space.", "Our own script averages the atoms' charges, and gives any maximum of the density on a bond between two like atoms of a non-metal or metalloid to those atoms.", "Electrons between the atoms, as in an electride, count as an atom's unless the density has a maximum there."], "structure": {"cell": {"a": 7.944, "c": 5.446}, "sites": [["Zr", "6g", 0.257, 0, 0.25], ["Nb", "4d", "1/3", "2/3", 0], ["Ge", "6g", 0.6096, 0, 0.25]], "relaxed_in": "r²SCAN", "starting_structure": "a calculated one from the Alexandria database"}, "values": {"mean_charges_e": {"Zr": 1.23, "Nb": 0.62, "Ge": -1.64}, "mean_basin_volumes_Å3": {"Zr": 16.9, "Nb": 16.0, "Ge": 22.1}}, "ground_state": {"method": "r²SCAN", "program": "our DFT code", "energy_above_hull_meV_per_atom": 19, "magnetic_order": "none"}, "run_times": {"this_property": ["Our DFT code, r²SCAN single point with Bader charges (16 atoms, 441 k-points): 53 s on 4 vCPUs (AMD EPYC)."]}}